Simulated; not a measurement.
{"formula": "C19H17NaO19Zn3", "space_group": "P1", "property": "effective masses", "method": {"name": "r²SCAN+rVV10 without spin–orbit coupling or phonons, as the bare bands' conductivity masses, averaged over each edge's carriers at 300 K", "program": "The DFT code and BoltzTraP2 26.3.1"}, "notes": ["A carrier's mass is the harmonic mean over directions.", "The distance to the next band is the least at one k-point, among the states within 0.1 eV of the edge.", "A density-of-states mass gives the effective density of states at 300 K, and can lie under the conductivity mass where a band isn't parabolic.", "Values are capped at 50 mₑ. A heavier mass is only rough, and the interpolation's noise can make it far too light.", "Coordinates of k are in the reciprocal axes of the conventional cell.", "The remaining notes are on the crystal's structure and ground state.", "The gap in r²SCAN+rVV10 is typically 20 to 30% too narrow, by our tests."], "caution": "Some of these results are doubtful; see the notes after them.", "values": {"electron_mass_mₑ": 27, "electron_masses_by_direction_mₑ": {"along a": 16, "at 11° from the normal to the ac plane": 29, "at 22° from c": "over 50"}, "electron_density_of_states_mass_mₑ": 13, "effective_density_of_conduction_states_at_300_K_per_cm3": 1.2e+21, "conduction_bottom_at": "zone-boundary point k = (0.5, 0, 0.5)", "distance_to_the_next_conduction_band_eV": 0.06, "hole_mass_mₑ": 16, "hole_masses_by_direction_mₑ": {"at 17° from the normal to the bc plane": 8.6, "at 11° from [011]": 24, "at 19° from the normal to the ab plane": 40}, "hole_density_of_states_mass_mₑ": 11, "effective_density_of_valence_states_at_300_K_per_cm3": 9e+20, "valence_top_at": "zone-boundary point k = (0.5, 0.5, 0)", "distance_to_the_next_valence_band_eV": 0.0}, "structure": {"cell": {"a": 7.628, "b": 9.357, "c": 9.714, "alpha": 61.25, "beta": 70.83, "gamma": 79.39}, "sites": [["Na", "1a", -0.0013, -0.0005, 0.0017], ["Zn", "1a", 0.2435, 0.3096, 0.8542], ["Zn", "1a", 0.4752, 0.5108, 0.4943], ["Zn", "1a", 0.7289, 0.7114, 0.1339], ["H", "1a", 0.0384, 0.6478, 0.1925], ["H", "1a", 0.0797, 0.6605, 0.0126], ["H", "1a", 0.1432, 0.4992, 0.4191], ["H", "1a", 0.1686, 0.781, 0.4266], ["H", "1a", 0.2392, 0.885, 0.7882], ["H", "1a", 0.2873, 0.2662, 0.3008], ["H", "1a", 0.3587, 0.5321, 0.0046], ["H", "1a", 0.3456, 0.7843, 0.2094], ["H", "1a", 0.3991, 0.6228, 0.1881], ["H", "1a", 0.5399, 0.6048, -0.0192], ["H", "1a", 0.6134, 0.2864, 0.9163], ["H", "1a", 0.6912, 0.7455, 0.6782], ["H", "1a", 0.7147, 0.1432, 0.2042], ["H", "1a", 0.7905, 0.2269, 0.5778], ["H", "1a", 0.9048, 0.3366, 1.0098], ["H", "1a", 0.9316, 0.52, 0.4793], ["H", "1a", 0.9102, 0.3383, 0.8423], ["C", "1a", 0.1972, 0.8673, 0.4602], ["C", "1a", 0.2051, 0.6372, 0.7298], ["C", "1a", 0.2047, 0.8143, 0.6189], ["C", "1a", 0.23, 0.0288, 0.3451], ["C", "1a", 0.2401, 0.0785, 0.1718], ["C", "1a", 0.2304, 0.9261, 0.6657], ["C", "1a", 0.2537, 0.0901, 0.5526], ["C", "1a", 0.2589, 0.1407, 0.3912], ["C", "1a", 0.2804, 0.2084, 0.6047], ["C", "1a", 0.6497, 0.3477, 0.7816], ["C", "1a", 0.6676, 0.8198, 0.3793], ["C", "1a", 0.7038, 0.9323, 0.4346], ["C", "1a", 0.7093, 0.8741, 0.5949], ["C", "1a", 0.7255, 0.0975, 0.3269], ["C", "1a", 0.7426, 0.9801, 0.6459], ["C", "1a", 0.7515, 0.2047, 0.3794], ["C", "1a", 0.7623, 0.3817, 0.266], ["C", "1a", 0.7549, 0.9207, 0.8156], ["C", "1a", 0.7638, 0.1454, 0.5378], ["O", "1a", 0.0168, 0.7143, 0.0825], ["O", "1a", 0.0384, 0.5682, 0.3853], ["O", "1a", 0.1961, 0.5827, 0.8772], ["O", "1a", 0.2216, 0.9732, 0.1328], ["O", "1a", 0.2217, 0.5404, 0.6664], ["O", "1a", 0.2442, 0.1616, 0.7561], ["O", "1a", 0.2686, 0.2283, 0.073], ["O", "1a", 0.3367, 0.3488, 0.4934], ["O", "1a", 0.4216, 0.6818, 0.2426], ["O", "1a", 0.4398, 0.533, 0.0632], ["O", "1a", 0.5218, 0.3534, 0.7212], ["O", "1a", 0.588, 0.6897, 0.4881], ["O", "1a", 0.7137, 0.4828, 0.3287], ["O", "1a", 0.7038, 0.7739, 0.9184], ["O", "1a", 0.7185, 0.8639, 0.2267], ["O", "1a", 0.806, 0.4045, 0.7012], ["O", "1a", 0.8157, 0.4337, 0.1158], ["O", "1a", 0.8126, 0.0111, 0.8507], ["O", "1a", 0.9606, 0.2807, 0.9394]], "relaxed_in": "r²SCAN+rVV10", "starting_structure": "a measured one from the Crystallography Open Database"}, "ground_state": {"method": "r²SCAN+rVV10", "program": "dft", "energy_above_hull_meV_per_atom": 118, "magnetic_order": "none"}, "notes_on_the_results": {"notes": ["Electrons, whose edge lies at the zone-boundary point k = (0.5, 0, 0.5): 15.6 mₑ along a, 28.7 at 11° from the normal to the ac plane and 85 at 22° from c, with a harmonic mean of 27.1. Their density-of-states mass, with all bands and valleys, is 13.4 mₑ. At the edge's own wavevector, the next band lies 0.13 eV higher. Among the states within 0.1 eV of the edge, that vertical distance falls to about 0.06 eV.", "HSE06 puts the valence top at zone-boundary point k = (0, 0, 0.5), so the holes' masses may differ from these."], "on_the_method": {"known_error": "We have no test on bands as narrow as its electrons' and holes', whose masses depend strongly on the functional, and whose real carriers often hop as small polarons."}}, "run_times": {"this_property": ["r²SCAN+rVV10 single point with band energies, 4 runs (59 atoms, 3×3×3 k-mesh): from 40 s (bands at 58 k-points) to 2.2 min (bands at 320 k-points) on 16 vCPUs (AMD EPYC), summing to 6.4 min.", "BoltzTraP2, band interpolation and Boltzmann transport (59 atoms, 12 bands, 317 irreducible k-points): 5 s on 4 vCPUs (AMD EPYC).", "Together these used 1.7 vCPU-hours."]}}